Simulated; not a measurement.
{"series": "The residual resistivity of amorphous Ta–C–N with Ta:C about 4:1", "what_changes": "the share of N", "about": "These values are gathered from the members' own records, and the series may have further members that aren't given here. A pair of members is compared in the methods that have both. The methods disagree on it if two put it in opposite orders, each by more than any stated margin, and it's otherwise too close to tell if one is within that margin. Signs are counted likewise. A percentage is null where the mean size is within the margin. Agreement between methods doesn't show that they're right.", "quantities": [{"quantity": "the residual resistivity, in µΩ·cm", "methods_and_checks": ["The Kubo–Greenwood formula on plane-wave DFT in VASP, with our own extrapolation from an added scattering rate η to none, in three glasses of about 140 atoms that a learned potential quenched, with their atoms at rest after relaxations by a learned potential and then PBEsol. The cells' scatter leaves a value unsure by several per cent or more, in all the methods alike, so close members' order is unsure. We haven't tested the size of the glass's cell, or the speed of its quench. This method missed its lab check on glasses. r²SCAN (or PBEsol, for one with moments) was off by a factor of 1.5 on average, where our limit for passing is 1.35, against the measured resistivities of 14 amorphous alloys of transition metals with Si, Al or N. It was too low for 12 of them, and sevenfold too low for the richest in Si. It also put two of Ti with Si in the wrong order, among three pairs that differ only in composition. All were of two elements, only one had N, and none had Cu, Ru, Rh, Ir, B, C, O or two transition metals."], "members": [{"member": "10.0 at.% N", "note": "A glass began to crystallise in its first quench, and was cooled again faster.", "r²SCAN": 194.0, "PBEsol": 182.0, "LDA": 177.0}, {"member": "25.0 at.% N", "note": "A glass began to crystallise in its first quench, and was cooled again faster.", "r²SCAN": 229.0, "PBEsol": 215.0, "LDA": 213.0}, {"member": "40.0 at.% N", "note": "Above about 300 µΩ·cm, localisation and the functionals' too small gaps matter, so the true value may be far higher. Up to 2 of a cell's light atoms ended within 1.6 Å of another, and so are bonded to each other.", "r²SCAN": 313.0, "PBEsol": 287.0, "LDA": 285.0}], "agreement": {"margin": 10.0, "all methods": {"on_each_member's_sign": {"agree": 3, "disagree": 0}, "on_each_pair's_order": {"agree": 3, "disagree": 0}}, "PBEsol against r²SCAN": {"on_each_member's_sign": {"agree": 3, "disagree": 0}, "on_each_pair's_order": {"agree": 3, "disagree": 0}, "mean_difference": -17.3, "mean_absolute_difference_as_percent_of_the_mean_size": 7.1, "mean_absolute_difference_in_changes_between_members_as_percent_of_their_mean_size": 11.8}, "LDA against r²SCAN": {"on_each_member's_sign": {"agree": 3, "disagree": 0}, "on_each_pair's_order": {"agree": 3, "disagree": 0}, "mean_difference": -20.3, "mean_absolute_difference_as_percent_of_the_mean_size": 8.3, "mean_absolute_difference_in_changes_between_members_as_percent_of_their_mean_size": 10.1}}}]}